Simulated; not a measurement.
{"series": "Mo(110) under sheets of methylated silica", "what_changes": "the groups that face the metal", "about": "These values are gathered from the members' own records, and the series may have further members that aren't given here. A pair of members is compared in the methods that have both. The methods disagree on it if two put it in opposite orders, each by more than any stated margin, and it's otherwise too close to tell if one is within that margin. Signs are counted likewise. A percentage is null where the mean size is within the margin. Agreement between methods doesn't show that they're right.", "quantities": [{"quantity": "the energy gained when the hydroxylated sheet binds to the metal and releases H2, in J/m²", "methods_and_checks": ["One (111) layer of cristobalite, Si8O12 in a cell, with four methyl groups on its far side, stands for a low-k film. It takes the lattice of a slab of four metal layers, of which two are held. A real film is amorphous, porous and thicker, and a deposited metal can react with it. Plane-wave PAW calculations in the DFT code, at 0 K and with no zero-point energy, in a cell 30 Å high with a dipole correction, and a smooth cutoff centred on 570 eV. The structures were relaxed in r²SCAN+rVV10, with 3×3 k-points and 0.25 eV of Gaussian smearing. The values are single points on those, at that lattice. The functionals have 4×4 or 5×5 k-points and 0.2 eV of Gaussian smearing, extrapolated to none, and a search for lower electronic states. The RPA is on PBEsol's orbitals, without spin, on 3×3 k-points with 0.1 eV of Fermi–Dirac smearing and a screening cutoff of 200 eV. H2 has a box of its own, about 11 Å wide, and in the RPA only Γ, with fixed occupations. This sort has had no lab check, as a brief search found no measured work of adhesion on a low-k film. The nearest value that we have, compared after ours were known, is 0.8 J/m² for solid Cu on SiO2 at 500 °C (Furuya 1995, doi:10.1063/1.360604, from its abstract). For Cu under the hydroxylated sheet the RPA is 82% below that, and r²SCAN+rVV10 63%, though that silica's surface groups are unknown to us."], "members": [{"member": "Mo(110) under a silica sheet that faces it with 2 metal-bound oxygens and 2 hydroxyl groups", "note": "In RPBE+D4 the DFT code warned of dispersion_reference_change. In RPA the DFT code warned of large_rpa_mesh_correction.", "r²SCAN+rVV10": 0.803, "r²SCAN": 0.54, "rev-vdW-DF2": 0.682, "RPBE+D4": 0.801, "RPA": 0.598}, {"member": "Mo(110) under a silica sheet that faces it with 4 metal-bound oxygens", "note": "In RPBE+D4 the DFT code warned of dispersion_reference_change. In RPA the DFT code warned of large_rpa_mesh_correction.", "r²SCAN+rVV10": 1.217, "r²SCAN": 0.935, "rev-vdW-DF2": 1.083, "RPBE+D4": 1.26, "RPA": 0.989}], "agreement": {"margin": 0.01, "all methods": {"on_each_member's_sign": {"agree": 2, "disagree": 0}, "on_each_pair's_order": {"agree": 1, "disagree": 0}}, "r²SCAN against r²SCAN+rVV10": {"on_each_member's_sign": {"agree": 2, "disagree": 0}, "on_each_pair's_order": {"agree": 1, "disagree": 0}, "mean_difference": -0.273, "mean_absolute_difference_as_percent_of_the_mean_size": 27.0, "mean_absolute_difference_in_changes_between_members_as_percent_of_their_mean_size": 4.6}, "rev-vdW-DF2 against r²SCAN+rVV10": {"on_each_member's_sign": {"agree": 2, "disagree": 0}, "on_each_pair's_order": {"agree": 1, "disagree": 0}, "mean_difference": -0.128, "mean_absolute_difference_as_percent_of_the_mean_size": 12.6, "mean_absolute_difference_in_changes_between_members_as_percent_of_their_mean_size": 3.1}, "RPBE+D4 against r²SCAN+rVV10": {"on_each_member's_sign": {"agree": 2, "disagree": 0}, "on_each_pair's_order": {"agree": 1, "disagree": 0}, "mean_difference": 0.0205, "mean_absolute_difference_as_percent_of_the_mean_size": 2.2, "mean_absolute_difference_in_changes_between_members_as_percent_of_their_mean_size": 10.9}, "RPA against r²SCAN+rVV10": {"on_each_member's_sign": {"agree": 2, "disagree": 0}, "on_each_pair's_order": {"agree": 1, "disagree": 0}, "mean_difference": -0.217, "mean_absolute_difference_as_percent_of_the_mean_size": 21.4, "mean_absolute_difference_in_changes_between_members_as_percent_of_their_mean_size": 5.6}}}, {"quantity": "the work of adhesion, in J/m²", "methods_and_checks": ["One (111) layer of cristobalite, Si8O12 in a cell, with four methyl groups on its far side, stands for a low-k film. It takes the lattice of a slab of four metal layers, of which two are held. A real film is amorphous, porous and thicker, and a deposited metal can react with it. Plane-wave PAW calculations in the DFT code, at 0 K and with no zero-point energy, in a cell 30 Å high with a dipole correction, and a smooth cutoff centred on 570 eV. The structures were relaxed in r²SCAN+rVV10, with 3×3 k-points and 0.25 eV of Gaussian smearing. The values are single points on those, at that lattice. The functionals have 4×4 or 5×5 k-points and 0.2 eV of Gaussian smearing, extrapolated to none, and a search for lower electronic states. The RPA is on PBEsol's orbitals, without spin, on 3×3 k-points with 0.1 eV of Fermi–Dirac smearing and a screening cutoff of 200 eV. This sort has had no lab check, as a brief search found no measured work of adhesion on a low-k film. The nearest value that we have, compared after ours were known, is 0.8 J/m² for solid Cu on SiO2 at 500 °C (Furuya 1995, doi:10.1063/1.360604, from its abstract). For Cu under the hydroxylated sheet the RPA is 82% below that, and r²SCAN+rVV10 63%, though that silica's surface groups are unknown to us."], "members": [{"member": "Mo(110) under a silica sheet that faces it with 2 methyl groups and 2 hydroxyl groups", "note": "In RPBE+D4 the DFT code warned of dispersion_reference_change. In RPA the DFT code warned of large_rpa_mesh_correction.", "r²SCAN+rVV10": 0.292, "r²SCAN": 0.065, "rev-vdW-DF2": 0.217, "RPBE+D4": 0.331, "RPA": 0.126}, {"member": "Mo(110) under a silica sheet that faces it with 4 hydroxyl groups", "note": "In RPBE+D4 the DFT code warned of dispersion_reference_change. In RPA the DFT code warned of large_rpa_mesh_correction.", "r²SCAN+rVV10": 0.417, "r²SCAN": 0.194, "rev-vdW-DF2": 0.329, "RPBE+D4": 0.421, "RPA": 0.253}, {"member": "Mo(110) under a silica sheet that faces it with 4 methyl groups", "note": "In RPBE+D4 the DFT code warned of dispersion_reference_change. In RPA the DFT code warned of large_rpa_mesh_correction.", "r²SCAN+rVV10": 0.198, "r²SCAN": 0.036, "rev-vdW-DF2": 0.151, "RPBE+D4": 0.22, "RPA": 0.103}], "agreement": {"margin": 0.01, "all methods": {"on_each_member's_sign": {"agree": 3, "disagree": 0}, "on_each_pair's_order": {"agree": 3, "disagree": 0}}, "r²SCAN against r²SCAN+rVV10": {"on_each_member's_sign": {"agree": 3, "disagree": 0}, "on_each_pair's_order": {"agree": 3, "disagree": 0}, "mean_difference": -0.204, "mean_absolute_difference_as_percent_of_the_mean_size": 67.5, "mean_absolute_difference_in_changes_between_members_as_percent_of_their_mean_size": 29.7}, "rev-vdW-DF2 against r²SCAN+rVV10": {"on_each_member's_sign": {"agree": 3, "disagree": 0}, "on_each_pair's_order": {"agree": 3, "disagree": 0}, "mean_difference": -0.07, "mean_absolute_difference_as_percent_of_the_mean_size": 23.2, "mean_absolute_difference_in_changes_between_members_as_percent_of_their_mean_size": 18.7}, "RPBE+D4 against r²SCAN+rVV10": {"on_each_member's_sign": {"agree": 3, "disagree": 0}, "on_each_pair's_order": {"agree": 3, "disagree": 0}, "mean_difference": 0.0217, "mean_absolute_difference_as_percent_of_the_mean_size": 7.2, "mean_absolute_difference_in_changes_between_members_as_percent_of_their_mean_size": 16.0}, "RPA against r²SCAN+rVV10": {"on_each_member's_sign": {"agree": 3, "disagree": 0}, "on_each_pair's_order": {"agree": 3, "disagree": 0}, "mean_difference": -0.142, "mean_absolute_difference_as_percent_of_the_mean_size": 46.9, "mean_absolute_difference_in_changes_between_members_as_percent_of_their_mean_size": 32.4}}}]}